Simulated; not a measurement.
{"formula": "CuCl", "space_group": "F-43m", "property": "the gap and the moments in HISS, a hybrid with two range separations", "method": {"name": "a middle-range hybrid, starting from the crystal as relaxed in r²SCAN", "program": "dft", "run_in": "HISS", "in_general": "HISS has exact exchange only at middle range (Lucero et al., 2012). Spin–orbit coupling and zero-point motion are left out. Allowing for those, in our tests it usually beat HSE06 in main-group semiconductors above 1.5 eV (tetrahedral ones mostly within 0.3), copper and silver halides, and wide-gap ionic crystals, though there it stays too narrow. Narrower gaps were too wide, and transition-metal oxides' by up to 3 eV. The DFT code gives the levels and the moments, and our own scripts find the band edges among them.", "caveats": ["The authors of HISS fitted its three parameters partly to the band gaps of a small set of solids, and this crystal may have been among them."]}, "notes": ["The DFT code calculated the crystal as relaxed in r²SCAN, with no atom moved, in HISS, which has exact exchange only at middle range, on PBE: at most 36%, where two electrons are 0.8 Å apart, and none where they meet or are far apart."], "structure": {"cell": {"a": 5.357}, "sites": [["Cu", "4a", 0, 0, 0], ["Cl", "4c", 0.25, 0.25, 0.25]], "relaxed_in": "r²SCAN", "starting_structure": "a measured one from the Crystallography Open Database"}, "values": {"band_gap_by_HISS_in_eV": 3.12, "excess_of_the_least_direct_gap_over_the_band_gap_by_HISS_in_eV": 0}, "notes_on_the_results": {"notes": ["Band gap (HISS): 3.12 eV, direct, at Γ. r²SCAN's own gap is 0.97 eV, and direct."]}, "run_times": {"this_calculation": ["HISS single point (2 atoms, 7×7×7 k-mesh): 12 s on 16 vCPUs (Intel Xeon)."]}}